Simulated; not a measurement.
{"property": "capture of carriers at a defect's level", "host": "α-Al₂O₃", "formula": "Al2O3", "space_group": "R-3c", "defect": "Si on a site of Al next to an interstitial O", "symbol": "Si_Al–O_i", "level": "(-1/-2)", "method": "Every value is calculated by DFT, and not measured, in our plane-wave PAW DFT code. Each is under its method's name: the screened hybrid HSE06; DD-r²SCAN, which is r²SCAN with a share of 1/ε∞ = 0.322 of unscreened exact exchange; the middle-range hybrid HISS; or plain r²SCAN, whose gap is too narrow. The cell has 190 sites, on r²SCAN's lattice, with one mean-value k-point and smooth cutoffs centred on 510 eV (HSE06 and HISS) and 540 eV (DD-r²SCAN and r²SCAN). Each charge's start came from a search of many sites, shapes and spins in r²SCAN and HSE06, on an earlier build. HSE06 relaxed those starts. To find two states that a downhill path joins, one charge's structure is then given the other charge and relaxed. Each method relaxed both states at those spins, and followed each along the line through the minima, with closed shells kept unpolarised. Lower electronic states were searched for at both minima's structures, and not at the other points. The points take a looser SCF tolerance than the default, which moved a test's energy by under 0.2 meV. Where the carrier leaves its orbital on the defect, the difference of the two curves is extended as a straight line. Levels have Kumagai and Oba's correction (Phys. Rev. B 89, 195205), and count from that method's own band edges. The ions beyond the cell are added, as a second vibration that a point charge displaces, to the relaxation energies, Huang–Rhys factors, light, barriers and cross-sections. Cross-sections follow Alkauskas, Yan and Van de Walle (Phys. Rev. B 90, 075202), on each method's anharmonic curves. All take HSE06's electron–phonon coupling with the bands within 26 meV of the edge, uncorrected for the cell's charge, and a point charge's Sommerfeld factor at HSE06's harmonic mean mass. That analysis is by our own code. There is no spin–orbit coupling, dispersion term, vibrational entropy or narrowing of the gap by vibrations.", "lab_check": {"result": "This kind missed most of the marks that were set before it was compared with measurements. Only its levels passed. The figures are HSE06's, mostly for Si, Ge and GaN, and no gate oxide or silicon nitride was checked.", "levels": "Passed in HSE06 and DD-r²SCAN, and missed in the other two. 55 of 57 were found, and missed by 0.13 eV on average (10% of the gap), and by up to 0.67. DD-r²SCAN's missed by 0.13, HISS's by 0.18 and r²SCAN's by 0.28. Differences within a host missed by 0.14 eV, which is 90% of their mean size, though those over 0.2 eV had the right sign in 93% of pairs. The only three in oxides (Ga₂O₃ and ZnO) were all about 0.4 eV too shallow (34 to 71% of their depth). HSE06's gaps of GaN and AlN are 8% too narrow, and the other hybrids' 5 to 16% too wide. Oxides' gaps may be further off.", "relaxation_energies": "Missed. 20 were too large by 0.17 eV on average (53% of the measured mean), as an offset and not a factor, and the other hybrids' were larger still. In GaN about 0.07 eV of that comes from how the measured ones are defined. Changes within a host were good to 28%, and those over 0.1 eV had the right sign in 96% of pairs. Ten phonon energies were 37% too low, largely as they leave out the ions beyond the cell.", "light": "Missed. All 16 energies were too low, by 0.45 eV on average (17%; DD-r²SCAN's missed by 12% and HISS's by 11%) and by up to 1.3 in ZnO, though changes over 0.2 eV within a host all had the right sign. Ten widths in GaN were within 11% on average, but their order was unreliable.", "cross_sections": "Missed badly. 30 of 44 got a value. The 16 that release under three times their relaxation energy were off by a median factor of 10, and by up to 10⁵. The other 14 were off by a median factor of about 6,000, and by up to 10¹⁰ or more, nearly all too low, as were all 7 at attractive centres.", "barriers": "Missed. The cross-sections' own had a value for only 11, which missed by 0.02 eV on average, or as much as their size. Of the 16 classical barriers on the curves, 8 were under 0.1 eV, and the rest were 0.12 to 2.3 eV. So a high barrier or a small cross-section here doesn't show that the real capture is slow."}, "known_error": "A random sample, of 69 levels of 25 defects, was repeated in HSE06 in a cell about twice as large, at one k-point. In gaps over 2 eV the levels moved by 0.3% of the gap on average, the relaxation energies by 1.5% of their mean and the barriers by 5% of theirs. In narrower gaps those were 1.3%, 7% and 27%, the last mostly in a few cases. Cross-sections typically moved under twofold, but at worst by over 10⁵ (in Ge). By the later, fuller set of those repeats, about one in nine distances between the minima, and one in seven Huang–Rhys factors, moved by 10% or more. Searching 26 crossings in all coordinates changed their barriers by about 20% of their mean, and lowered 5 by over 0.1 eV. In a small cell, VASP's HSE06 repeated 172 sums of the two relaxation energies to 0.3% of their mean in the wider gaps, and to 0.5% in the narrower. In one more it ended in another electronic state, and was 55% higher. A barrier that rests on an extended curve is rough. Searching 61 defects again, with three times the random moves, found a lower state at 7 of their 183 stable charges (4%).", "definitions": "Q is the mass-weighted distance along the straight line from the higher charge's minimum (x = 0) to the lower's (x = 1). A charge's relaxation energy is its energy at the other's structure above its own minimum. Its phonon energy is from the cell's curvature along Q about that minimum, and its Huang–Rhys factor counts the phonons in its relaxation. A barrier on the curves is the least classical energy at which the two states meet, with the carrier at its band's edge. Tunnelling or a crossing off the line can make a real activation energy far lower, and a repulsive centre's field adds to it. Marcus's is (released − λ)²/4λ, for the mean relaxation energy λ, where the two are within twofold. A capture is inverted if it releases more than the final charge's relaxation energy. Light's energies are vertical ones, between the level and that band's edge. They're given where they lie in the gap and both charges keep the carrier on the defect, and don't show that it glows. A width is at half height, for a Gaussian. It takes one vibration along the line for all those in the cell, and so is narrower than they would give wherever soft and stiff ones both take part. A cross-section is for direct capture by many phonons alone, into one final structure, and is the coefficient over √(3kT/m), with the density-of-states mass. It leaves out capture through excited or hydrogen-like states, other vibrations, Auger capture and light, so a real one can be far larger. The carrier is taken to be in its band, though many oxides trap holes by themselves. A host's atom between the sites, with an empty site beside it, has sometimes just swung aside by about 1 Å, with its bonds whole. A small v is a vacancy.", "notes_with_values_in_HSE06_unless_they_name_another_method": ["Some of these results are doubtful; see the notes after them."], "band_gap_eV": {"HSE06": 8.11, "DD-r²SCAN": 10.15, "HISS": 9.45, "r²SCAN": 7.15}, "level_above_valence_band_eV": {"HSE06": 7.11, "DD-r²SCAN": 8.11, "HISS": 7.8, "r²SCAN": 6.25}, "distance_between_the_minima_u½Å": {"HSE06": 3.39, "DD-r²SCAN": 3.75, "HISS": 3.7, "r²SCAN": 3.21}, "longest_move_of_an_atom_Å": {"HSE06": 0.4, "DD-r²SCAN": 0.42, "HISS": 0.42, "r²SCAN": 0.39}, "part_of_each_relaxation_energy_from_ions_beyond_the_cell_eV": 0.39, "states": [{"charge": -1, "net_spin_μB": 0, "structure_in_HSE06": "One Si lies 0.50 Å from a 6-fold site of Al, with 5 O at 1.69 to 1.95 Å. One O lies between the sites, with 1 Si at 1.69 Å, 3 Al at 1.95 to 1.97 Å and 4 O at 2.10 to 2.40 Å. Those two atoms are 1.69 Å apart. Of the host's other atoms, these have drawn apart: O–Al from 1.97 to 2.74 Å.", "relaxation_energy_eV": {"HSE06": 1.99, "DD-r²SCAN": 2.09, "HISS": 2.12, "r²SCAN": 1.92}, "phonon_energy_meV": {"HSE06": 41, "DD-r²SCAN": 40, "HISS": 41, "r²SCAN": 42}, "Huang_Rhys_factor": {"HSE06": 42.0, "DD-r²SCAN": 46.0, "HISS": 46.0, "r²SCAN": 40.0}}, {"charge": -2, "net_spin_μB": 1, "structure_in_HSE06": "One O lies between the sites, with 4 Al at 1.86 to 2.01 Å and 3 O at 2.12 to 2.28 Å. One Si lies 0.64 Å from a 6-fold site of Al, with 4 O at 1.70 to 1.85 Å. One O lies between the sites, with 1 Si at 1.70 Å, 3 Al at 1.90 to 1.98 Å and 4 O at 2.12 to 2.46 Å. A 4-fold site of O is empty, 1.08 Å from the O, 2.82 Å from the Si and 1.13 Å from the O.", "relaxation_is_a_rough_one_from_an_extended_curve_in": "HSE06, DD-r²SCAN, HISS and r²SCAN", "relaxation_energy_eV": {"HSE06": 2.15, "DD-r²SCAN": 2.64, "HISS": 2.65, "r²SCAN": 2.01}, "phonon_energy_meV": {"HSE06": 41, "DD-r²SCAN": 41, "HISS": 41, "r²SCAN": 42}, "Huang_Rhys_factor": {"HSE06": 47.0, "DD-r²SCAN": 59.0, "HISS": 59.0, "r²SCAN": 43.0}}], "electron_capture": {"reaction": "Si_Al–O_i(-1) + e⁻ → Si_Al–O_i(-2)", "centre": "repulsive", "energy_released_eV": {"HSE06": 1.01, "DD-r²SCAN": 2.04, "HISS": 1.64, "r²SCAN": 0.9}, "barrier_rests_on_an_extended_curve_in": "DD-r²SCAN and HISS", "barrier_on_the_curves_eV": {"DD-r²SCAN": 0.04}, "Marcus's_barrier_eV": {"HSE06": 0.14, "DD-r²SCAN": 0.01, "HISS": 0.06, "r²SCAN": 0.14}, "absorbed_light_that_frees_the_carrier_eV": {"HSE06": 3.0, "DD-r²SCAN": 4.13, "HISS": 3.77, "r²SCAN": 2.82}, "direct_multiphonon_cross_section_at_300_K_cm²": {"HSE06": 2e-18, "DD-r²SCAN": 4.1e-16, "HISS": 3.8e-17, "r²SCAN": 1.6e-18}, "its_range_among_the_hybrids_in_decades": 2.3, "in_HSE06": {"coupling_eV_per_u½Å": 0.11, "coupling_taken_at": "Si_Al–O_i(-2)", "Sommerfeld_factor_at_300_K": 0.011, "coefficient_at_300_K_cm³_per_s": 3.7e-11, "cross_section_cm²": {"150 K": 4.1e-20, "450 K": 1.5e-17}, "its_activation_energy_near_300_K_eV": 0.14}}, "hole_capture": {"reaction": "Si_Al–O_i(-2) + h⁺ → Si_Al–O_i(-1)", "centre": "attractive", "energy_released_eV": {"HSE06": 7.11, "DD-r²SCAN": 8.11, "HISS": 7.8, "r²SCAN": 6.25}, "barrier_on_the_curves_eV": {"HSE06": "over 2.5", "DD-r²SCAN": "over 2.5", "HISS": "over 2.5", "r²SCAN": "over 2.5"}, "Marcus's_barrier_eV": {"HSE06": "over 2.5", "DD-r²SCAN": "over 2.5", "HISS": "over 2.5", "r²SCAN": 2.34}, "emitted_light_eV": {"HSE06": 5.11, "DD-r²SCAN": 6.02, "HISS": 5.68, "r²SCAN": 4.33}, "its_width_at_0_K_eV": {"HSE06": 0.67, "DD-r²SCAN": 0.67, "HISS": 0.67, "r²SCAN": 0.68}, "doubts_on_the_cross_section": "In HSE06 the capture releases over three times its relaxation energy, where one vibration gives far too little, and other routes usually take over. An attractive centre often captures much faster through its hydrogen-like states.", "direct_multiphonon_cross_section_at_300_K_cm²": {"HSE06": "under 1e-24", "DD-r²SCAN": "under 1e-24", "HISS": "under 1e-24", "r²SCAN": "under 1e-24"}, "in_HSE06": {"coupling_eV_per_u½Å": 0.0069, "coupling_taken_at": "Si_Al–O_i(-2)", "Sommerfeld_factor_at_300_K": 31.0}}, "agreement_between_methods": {"the_level_lies": {"in the gap's upper half": "HSE06, DD-r²SCAN, HISS and r²SCAN"}, "the_lower_barrier_on_the_curves_is": {"the electron's": "HSE06, DD-r²SCAN, HISS and r²SCAN"}, "the_electron's_capture_is": {"not inverted": "HSE06, DD-r²SCAN, HISS and r²SCAN"}, "the_hole's_capture_is": {"inverted": "HSE06, DD-r²SCAN, HISS and r²SCAN"}, "range_of_λ_among_the_hybrids_as_percent_of_its_mean": 14}, "atoms_in_HSE06": {"orbital_that_takes_the_carrier": "By Löwdin's projections at x = 0.5 and one k-point, which can make like atoms differ, it has 54% on Si1 (mostly s), 8% on O5 (mostly p), 6% on O4 (mostly p), 5% on O2 (mostly p) and 5% on O3 (mostly p), and 2% on the half of the atoms that is furthest from the defect.", "bonds_and_near_distances_that_change_most_Å_from_-1_to_-2": ["O5–Si1 1.946 → 2.546", "Al5–O6 2.420 → 2.011", "O2–Al2 2.517 → 2.267", "Al5–O8 2.080 → 2.306", "Al5–O9 2.088 → 2.302", "O3–Al4 2.155 → 1.968"], "columns": "atom | place at x = 0, in Å from the defect's middle | move to x = 1, in Å | moments at x = 0 and 1, in μB | Bader charges likewise", "nearest_atoms": ["Si1 | -0.17 0.33 -0.76 | -0.04 0.09 0.19 | 0.00 0.47 | 3.28 2.54", "O1 | 0.17 -0.33 0.76 | -0.07 -0.01 0.15 | 0.00 0.01 | -1.71 -1.72", "O2 | 1.49 0.72 -0.69 | 0.05 -0.08 0.17 | 0.00 0.08 | -1.70 -1.72", "O3 | -0.96 1.83 -0.40 | -0.02 0.13 0.17 | 0.00 0.06 | -1.71 -1.73", "O4 | -1.41 -0.89 -0.57 | -0.05 -0.06 0.10 | 0.00 0.09 | -1.72 -1.73", "Al1 | -0.32 -2.18 0.46 | -0.04 0.00 -0.03 | 0.00 0.01 | 2.58 2.58", "O5 | 0.38 -0.67 -2.34 | 0.17 -0.15 -0.33 | 0.00 0.08 | -1.70 -1.70", "Al2 | 2.00 -0.89 1.18 | 0.01 0.06 -0.04 | 0.00 0.00 | 2.59 2.59", "Al3 | -0.23 0.44 2.53 | 0.00 0.04 0.07 | 0.00 0.00 | 2.59 2.59", "O6 | 0.92 -1.02 2.60 | 0.12 0.05 0.11 | 0.00 0.00 | -1.70 -1.71", "O7 | 1.39 -2.09 -0.31 | -0.04 0.03 -0.02 | 0.00 0.00 | -1.72 -1.72", "Al4 | -0.24 3.31 0.99 | -0.03 0.00 0.01 | 0.00 0.01 | 2.58 2.59", "Al5 | 2.03 -0.84 4.75 | -0.10 -0.01 -0.23 | 0.00 0.00 | 2.59 2.59", "O8 | 2.84 0.43 6.18 | 0.01 0.02 0.01 | 0.00 0.00 | -1.72 -1.72", "O9 | 2.84 -2.10 6.20 | 0.03 -0.02 -0.01 | 0.00 0.00 | -1.72 -1.72"]}, "curves_in_HSE06": {"columns": "x | Q in u½Å | the cell's energy in eV above its own minimum, of Si_Al–O_i(-1) | of Si_Al–O_i(-2). Brackets mark a point that the curve leaves out, as one charge's electrons are changing their state there or before it, and a dash one that wasn't obtained.", "points": ["-0.78 | -2.65 | 2.679 | (4.297)", "-0.62 | -2.12 | 1.465 | (3.095)", "-0.45 | -1.53 | 0.651 | (2.289)", "-0.27 | -0.92 | 0.205 | (1.837)", "0.00 | 0.00 | 0.000 | (1.514)", "0.25 | 0.85 | 0.125 | 1.078", "0.50 | 1.70 | 0.452 | 0.522", "0.75 | 2.55 | 0.944 | 0.136", "1.00 | 3.39 | 1.598 | 0.000", "1.26 | 4.26 | 2.460 | 0.153", "1.50 | 5.10 | 3.524 | 0.620", "1.74 | 5.91 | 4.844 | 1.430", "1.97 | 6.69 | 6.498 | 2.645"]}, "repeats": {"HSE06_in_80_sites_at_one_k_point": {"note": "A relaxation energy is a rough one, from an extended curve.", "level_above_valence_band_eV": 7.36, "distance_u½Å": 3.07, "relaxation_energies_eV": [1.98, 2.26], "barriers_eV": {"electron": 0.27, "hole": "over 2.5"}}}, "host_crystal": {"primitive_cell_Å": ["-4.7596 0.0000 0.0000", "2.3798 -4.1219 0.0000", "-2.3798 1.3740 4.3321"], "supercell_matrix": [[-2, -3, -1], [0, 2, -1], [3, 0, -1]], "nearest_image_Å": 12.7, "means_over_directions_in_r²SCAN": {"optical_permittivity": 3.1, "static_permittivity": 10.1, "mean_longitudinal_optical_phonon_meV": 108}, "masses_of_one_band_and_valley_in_HSE06": {"electron": {"density_of_states": 0.38, "harmonic_mean": 0.38}, "hole": {"density_of_states": 2.1, "harmonic_mean": 0.9}}}, "notes_on_the_results": {"notes_with_values_in_HSE06_unless_they_name_another_method": ["This Si_Al–O_i(-1) lies 0.25 eV above the lowest that was found at that charge, and so is metastable. The level between the two charges' lowest states is at 7.35 eV from the valence band's edge.", "Si_Al–O_i(-2) is never the lowest charge (a negative U), by at least 0.03 eV: -1 and -3 are equal at 7.32 eV from the valence band's edge."]}, "run_times": ["HSE06 relaxation and search for lower electronic states in our DFT code, 4 runs (191 atoms): 17 to 29 s each on one H100.", "HSE06 in our DFT code: both charges' relaxations, the points of both curves, and the searches for lower electronic states, 2 runs (81 to 191 atoms): 61 to 153 s each on one H100.", "HSE06 relaxation of the perfect supercell, and band edges in the primitive cell, in our DFT code, 2 runs (80 to 190 atoms): 9 to 22 s each on one H200.", "HSE06 electron–phonon couplings with the band edges in our DFT code (191 atoms): 75 s on one H100.", "DD-r²SCAN in our DFT code: both charges' relaxations, the points of both curves, and the searches for lower electronic states (191 atoms): 177 s on one H100.", "DD-r²SCAN relaxation of the perfect supercell, and band edges in the primitive cell, in our DFT code (190 atoms): 14 s on one H200.", "HISS in our DFT code: both charges' relaxations, the points of both curves, and the searches for lower electronic states (191 atoms): 254 s on one H100.", "HISS relaxation of the perfect supercell, and band edges in the primitive cell, in our DFT code (190 atoms): 28 s on one H200.", "r²SCAN in our DFT code: both charges' relaxations, the points of both curves, and the searches for lower electronic states (191 atoms): 788 s on 32 vCPUs (AMD EPYC 9755).", "r²SCAN relaxation of the perfect supercell, and band edges in the primitive cell, in our DFT code (190 atoms): 12 s on 32 vCPUs (AMD EPYC)."]}